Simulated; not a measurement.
{"formula": "MnNbSe4", "space_group": "P2/m", "property": "one free layer's structure and bands, and the energy to peel it off the crystal", "method": {"name": "r²SCAN+rVV10", "program": "dft", "known_error": "Layers with moments or a Hubbard U are all but untested against measurement, and in our tests of r²SCAN+rVV10 on others its exfoliation energies lay within the wide scatter of measurements for three crystals and 35% under the one measurement for a fourth, and of gapless layers only graphene has been compared, whose work function it put 0.3 eV too low."}, "notes": ["The layer's values leave out spin–orbit coupling.", "The free layer keeps the order of spins that it has within the crystal, and no other was tried.", "r²SCAN can give a metal moments that the real one lacks, so the layer's may be false, and so may the bands that it has with them.", "The shortest contact between the crystal's layers is Se–Se.", "The layer was relaxed with about 14 Å of vacuum between its images, keeping its symmetry, and wasn't tested for distortions or unstable vibrations. Its cell is converged to about 0.3% by its stress, with any steps made between relaxations in fixed cells.", "The space group and the ground state are the bulk crystal's, as are the sizes of the errors in the later notes, though their warnings about the method hold for the layer too.", "The remaining notes are on the crystal's structure and ground state.", "Without a U, r²SCAN+rVV10 can turn an insulating sulfide or selenide with moments into a metal, as r²SCAN did GaV₄S₈ in our tests, though most such metals had no gap in HSE06 either.", "r²SCAN+rVV10 can give a metal moments that are too large, or that the real one lacks, and can choose the wrong order."], "caution": "Some of these results are doubtful; see the notes after them.", "values": {"exfoliation_energy_meV_per_Å2": 22.2, "exfoliation_energy_meV_per_atom": 82, "exfoliation_energy_from_a_better_stacking_meV_per_Å2": 22.5, "layer_band_gap_eV": 0.0, "layer_states_at_fermi_level_per_eV_per_atom": 0.37, "layer_work_function_eV": 5.34, "layer_magnetic_order": "ferromagnetic", "layer_net_moment_μB_per_formula_unit": 3.88, "layer_thickness_between_outermost_nuclei_Å": 3.1, "layer_strain_when_freed_percent": -0.4, "layer_spacing_in_the_crystal_Å": 6.02, "shortest_contact_between_layers_Å": 3.63}, "structure": {"free_layer": {"layer_group_in_its_standard_setting": "p2/m11", "cell": {"a": 3.554, "b": 6.212, "gamma": 90.0}, "columns": ["element", "x", "y", "height_Å", "moment_within_its_sphere_μB"], "atoms": [["Mn", 0.0, 0.0, 0.0, 3.62], ["Nb", 0.5, 0.5, 0.0, 0.34], ["Se", 0.0, 0.3248, -1.549, -0.07], ["Se", 0.5, 0.8362, -1.495, -0.1], ["Se", 0.5, 0.1638, 1.495, -0.1], ["Se", 0.0, 0.6752, 1.549, -0.07]], "relaxed_in": "r²SCAN+rVV10"}, "bulk_crystal": {"cell": {"a": 6.24, "b": 3.568, "c": 6.025, "beta": 90.11}, "sites": [["Mn", "1a", 0, 0, 0], ["Nb", "1e", 0.5, 0.5, 0], ["Se", "2m", 0.3264, 0, 0.7426], ["Se", "2n", 0.1639, 0.5, 0.2448]], "relaxed_in": "r²SCAN+rVV10", "starting_structure": "a calculated one from the Alexandria database"}}, "ground_state": {"method": "r²SCAN+rVV10", "program": "dft", "energy_above_hull_meV_per_atom": 58, "magnetic_order": "ferromagnetic"}, "notes_on_the_results": {"notes": ["By an estimate from runs of rigid layers, the crystal would gain 0.4 meV/Å² by sliding its layers to another stacking."]}, "run_times": {"this_property": ["r²SCAN+rVV10 single point, 11 runs (6 atoms, spin-polarised): from 14 s (144 k-points, cell with vacuum) to 64 s (1,584 k-points) on 16 vCPUs (AMD EPYC), summing to 7.6 min.", "r²SCAN+rVV10 relaxation in a fixed cell, 4 runs (6 atoms, 144 k-points, spin-polarised, cell with vacuum): from 16 s to 19 s (both of those: 4 steps) on 16 vCPUs (AMD EPYC), summing to 71 s.", "r²SCAN+rVV10 single point with band energies (6 atoms, 144 k-points, bands at 187 k-points, spin-polarised, cell with vacuum): 16 s on 16 vCPUs (AMD EPYC).", "Together these used 2.4 vCPU-hours."]}}